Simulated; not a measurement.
{"formula": "HfPt9Ga2", "space_group": "P4/mmm", "property": "plasma frequency and Fermi velocity", "method": {"name": "r²SCAN", "program": "The DFT code and BoltzTraP2 26.3.1", "known_error": "In our tests on 28 metals, its plasma frequencies missed the measured ones by 13% in the median and were mostly too high, most of all in the magnets Fe and FeSn, at 1.7 and 2.6 times the measured."}, "notes": ["BoltzTraP2 interpolated the bands from 300 irreducible k-points. The sums over the Fermi surface are at 300 K, without spin–orbit coupling. The plasma frequency is Drude's, unscreened. All electrons are taken to have one mean free path λ, which isn't calculated. Correlations that make electrons heavier are left out."], "structure": {"cell": {"a": 3.952, "c": 11.777}, "sites": [["Hf", "1a", 0, 0, 0], ["Pt", "1c", 0.5, 0.5, 0], ["Pt", "2e", 0, 0.5, 0.5], ["Pt", "2h", 0.5, 0.5, 0.3352], ["Pt", "4i", 0, 0.5, 0.1698], ["Ga", "2g", 0, 0, 0.3398]], "relaxed_in": "r²SCAN", "starting_structure": "a calculated one, made by putting other elements into a structure from the Materials Project or the Crystallography Open Database and relaxing it with the learned potential PET-OMat"}, "values": {"plasma_frequency_eV": 3.51, "rms_fermi_velocity_1e5_m_per_s": 3.51, "resistivity_times_mean_free_path_1e-16_ohm_m2": 15.5, "lowest_plasma_frequency_eV": 3.45, "highest_plasma_frequency_eV": 3.54, "resistivity_times_mean_free_path_along_best_axis_1e-16_ohm_m2": 15.0, "resistivity_times_mean_free_path_along_worst_axis_1e-16_ohm_m2": 16.7}, "ground_state": {"method": "r²SCAN", "program": "dft", "energy_above_hull_meV_per_atom": 4, "magnetic_order": "none"}, "notes_on_the_results": {"notes": ["The plasma frequency is 3.54 eV in the ab plane and 3.45 along c, with a root mean square of 3.51. On their own k-mesh, these sums have 0.59 states per eV and atom at the Fermi level.", "The resistivity times λ is 15.0 × 10⁻¹⁶ Ω m² in the ab plane and 16.7 along c, with a harmonic mean of 15.5."]}, "run_times": {"this_property": ["r²SCAN single point with band energies (12 atoms, 256 k-points, bands at 56 k-points): 21 s on 4 vCPUs (AMD EPYC).", "r²SCAN single point with band energies, 4 runs (12 atoms, 256 k-points): from 12 s (bands at 126 k-points) to 28 s (bands at 320 k-points) on 16 vCPUs (AMD EPYC), summing to 71 s.", "BoltzTraP2, band interpolation and Boltzmann transport, 3 runs (12 atoms, 9 bands): from 5 s (300 irreducible k-points) to 10 s (126 irreducible k-points) on 4 vCPUs (Intel Xeon), summing to 25 s.", "Together these used 22 vCPU-minutes."]}}